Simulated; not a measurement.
{"formula": "Cu3SnS4", "space_group": "I-42m", "property": "electric field gradients and quadrupole couplings", "method": {"name": "r²SCAN", "program": "dft", "known_error": "In our tests on 74 crystals, 83 quadrupole couplings of various elements lay typically 10% from the measured ones, and within 25% four times in five, though small ones can be far off."}, "notes": ["The gradients are for atoms at rest. Vzz is the tensor's principal value of largest size. A coupling is the size of eQVzz/h, for the isotope's tabulated quadrupole moment Q (Stone, IAEA, INDC(NDS)-0833, 2021). A site's number counts its element's sites in the structure's order.", "Spin–orbit coupling is left out, which can move the gradients at and beside Sn. In our tests it moved some heavy elements' by next to nothing, and Bi's in Bi₂Se₃ by over half."], "caution": "Some of these results are doubtful; see the notes after them.", "values": {"sites": {"Cu1": {"Vzz_1e21_V_per_m2": 0.9, "asymmetry": 0.0, "Vzz_axis": "along c", "isotope": "63Cu", "quadrupole_coupling_size_MHz": 4.78, "highest_NQR_line_MHz": 2.39}, "Cu2": {"Vzz_1e21_V_per_m2": -0.47, "asymmetry": 0.0, "Vzz_axis": "along c", "isotope": "63Cu", "quadrupole_coupling_size_MHz": 2.52, "highest_NQR_line_MHz": 1.26}, "Sn": {"Vzz_1e21_V_per_m2": -0.2, "asymmetry": 0.0}, "S": {"Vzz_1e21_V_per_m2": 10.6, "asymmetry": 0.02, "isotope": "33S", "quadrupole_coupling_size_MHz": 17.8, "highest_NQR_line_MHz": 8.88}}}, "structure": {"cell": {"a": 5.341, "c": 10.765}, "sites": [["Cu", "2a", 0, 0, 0], ["Cu", "4d", 0, 0.5, 0.25], ["Sn", "2b", 0, 0, 0.5], ["S", "8i", 0.2367, 0.2367, 0.1315]], "relaxed_in": "r²SCAN", "starting_structure": "a calculated one from the Alexandria database"}, "ground_state": {"method": "r²SCAN", "program": "dft", "energy_above_hull_meV_per_atom": 0, "magnetic_order": "none"}, "notes_on_the_results": {"notes": ["At Cu2, a coarser mesh of k-points changes the gradient by 6%.", "By Löwdin's projections, Cu1's d orbitals hold 9.70 electrons, and dxy + dx²−y² − (dxz + dyz)/2 − dz² is +0.03, with z along the axis of Vzz; Cu2's d orbitals hold 9.70 electrons, and dxy + dx²−y² − (dxz + dyz)/2 − dz² is −0.01, with z along the axis of Vzz. These counts move charge from anions to cations, so they compare only between sites with like neighbours, and to about 0.03 electron. A positive imbalance makes Vzz more positive, but uneven p orbitals, which aren't counted, often outweigh it.", "At Sn and S, a coarser mesh of k-points may change the gradient by up to a quarter, or by 0.04 × 10²¹ V/m² where it is small."]}, "run_times": {"this_property": ["r²SCAN single point with electric field gradients (8 atoms, 15×15×15 k-mesh): 23 s on 16 vCPUs (AMD EPYC).", "r²SCAN single point with electric field gradients (8 atoms, 1,152 k-points): 31 s on 4 vCPUs (AMD EPYC).", "r²SCAN single point (8 atoms, 600 k-points): 22 s on 4 vCPUs (AMD EPYC).", "Together these used 9.7 vCPU-minutes."]}}